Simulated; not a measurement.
{"material": "amorphous InGaZnO₄", "defect": "Cu in place of Ga", "method": "These results are calculated by density functional theory, in the hybrid HSE06 unless a key names another functional. The film is modelled by 6 periodic cells, with no surface, which were chosen from 8 for a low energy and a wide gap. First the learned potential PET-MAD-S 1.6 quenched them from the melt at about 60 K/ps, with springs to keep hot anions from pairing. r²SCAN then aged each by keeping whichever of over 100 local disturbances lowered it, and r²SCAN+rVV10 relaxed it to zero stress. Plain r²SCAN then relaxed its atoms once more. Each site is a random Ga atom of a cell. The film only relaxes about the defect, and isn't melted or annealed with it, so an impurity that was there during growth may be bonded otherwise. Our plane-wave PAW DFT code relaxed each charge at fixed volume and spin, first in r²SCAN (500 eV) from distorted starts and from the neighbouring charges' structures, and then in HSE06 (450 eV) from the best of those, and at some sites also from the bond that two holes make in the cell with nothing added, at the k-point (¼, ¼, ¼), with Γ too for the band edges. Spin–orbit coupling and zero-point motion are left out. Charged cells have Kumagai and Oba's correction, and vertical levels that of Gake et al., both in our own code, with the film's dielectric constants from perturbation theory in r²SCAN, at Γ in one to three of its cells. A carrier that is trapped away from the defect gets a point charge of its own, even in a neutral cell. Where such a neutral has one pair and no spin, the defect's point charge is shifted by the dipole of the ions' moves. With a distant carrier the correction is rough, and can be off by more than the error stated below.", "known_error": "In our tests, mostly on vacancies, H and main-group guests in oxides and nitrides, a site's thermodynamic level in HSE06 moved by 0.05 eV in VASP at the same structures (root mean square), by 0.2 in a cell four times as large, and by 0.2 with 60% more starts, which moved a mean of six sites by 0.1. Most hardly moved, and a few by 1 eV or more. Those starts moved HSE06's vertical levels by 0.4 eV, and formation energies in both HSE06 and r²SCAN by 0.2, apart from two sites in Si₃N₄. Where we compared them, HSE06's gaps of such cells lay from about 1.5 eV under measured ones (SiO₂ and AlN) to about 1 over (Nb₂O₅), so whether a level near an edge is in a real film's gap isn't settled.", "check_against_measurements": "In HSE06, eleven vertical levels in amorphous oxides were 0.9 eV from measured absorption, photoemission and detrapping energies (root mean square), which misses our bar of 0.6, though an absorption also has the attraction that these leave out. The error in a change was 1.2 eV, against 2.1 for predicting none. HSE06's thermodynamic levels in two silicate glasses failed against redox potentials in melts: under 80% of pairs were in order, and changes were worse than predicting none. A melt compensates each charge and these cells don't, and the errors follow the defect's charge, by about 1 eV for each unit.", "definitions": "A level is the Fermi level at which two relaxed charges are equal in energy, whatever barrier lies between them. A vertical level keeps the atoms of its first charge, and has no attraction between electron and hole. Each method's edges are its own highest filled and lowest empty levels of the same cell with nothing added. They can be tail states, and they and the film's own traps can lie on the miscoordinated atoms that a fast quench leaves. U is the level at which a charge gains an electron less that at which it loses one. It is given only at sites where every carrier is on or beside the defect, and the spin on the Cu changes in both steps with no bond between anions made or broken, so its mean needn't be the difference of the mean levels. A carrier counts as spread if under about half of it lies in a sphere of 15 atoms' volume. So small a cell can't hold a shallow, hydrogen-like state. A state with no unpaired electron is spin-restricted. Some vertical levels' final states were also tried with two unpaired electrons, of parallel or opposed spins, and the lowest that is on or beside the defect counts. Each method has its own state of each charge, which is the lowest that it found before any correction, except that one with a spread carrier has to be 0.7 eV lower to count, and one with a carrier trapped elsewhere 0.5 eV. Charges that weren't tried can be lower, as the film itself can trap further carriers. A bond is any contact within 0.45 Å of the covalent radii's sum that no third atom bridges at over 80°. But two cations, or two anions, that have two N or O neighbours in common count as bonded only if they share a filled orbital near the gap. Formation energies have the Fermi level at the method's own valence edge, and exchange atoms with fcc Cu and α-Ga. They leave out what the glass itself gained, where undoing the defect shows a gain. If the Cu held all the change, its formal valence would be the charge plus 3. An atom's spin or share is that in its Voronoi cell. Where a state lists contacts between the film's cations, two that have an N or O neighbour in common appear only if they share a filled orbital near the gap. A real bond can be missing from that list.", "charges_tried": ["+1", "0", "−1", "−2"], "site": "4 of 6", "place_angstrom": [-0.01, 6.71, 0.47], "bonds_of_the_Ga_that_was_there_in_r2scan": "O at 1.82, O at 1.82, O at 1.83, O at 1.89 Å", "the_host_cells_atoms_by_number_of_bonds_in_r2scan": {"Ga": {"4": 9, "5": 5, "6": 1}, "In": {"5": 5, "6": 10}, "O": {"3": 24, "4": 36}, "Zn": {"4": 11, "5": 4}}, "structure_before_relaxing_made_from_the_r2scan_host": {"lattice_angstrom": [[10.903, -0.011, -0.027], [-0.012, 10.698, -0.102], [-0.027, -0.1, 10.955]], "positions_angstrom": {"Ga1": [5.69, 5.49, 4.15], "Ga2": [9.83, 1.01, 4.79], "Ga3": [9.52, 4.23, 11.1], "Ga4": [4.11, -0.54, 3.29], "Ga5": [3.78, 9.61, 0.17], "Ga6": [2.34, 6.7, 9.95], "Ga7": [9.78, 8.36, 5.24], "Ga8": [8.16, 7.44, -0.08], "Ga9": [10.02, 4.22, 5.88], "Ga10": [1.46, 1.82, 6.13], "Ga11": [1.55, 4.39, 7.52], "Ga12": [7.14, 2.9, 5.71], "Ga13": [5.01, 8.21, 5.47], "Ga14": [5.27, 1.11, 8.09], "In15": [8.59, 1.51, 8.51], "In16": [2.72, 9.09, 8.07], "In17": [6.26, 4.55, 12.26], "In18": [7.21, 10.22, 10.59], "In19": [3.75, 6.66, 1.92], "In20": [1.58, 0.93, 1.96], "In21": [7.14, 10.53, 5.3], "In22": [9.68, 1.56, 0.81], "In23": [7.26, 4.57, 8.95], "In24": [11.16, 9.44, 10.3], "In25": [0.88, 8.36, 2.6], "In26": [9.12, 5.59, 3.28], "In27": [4.13, 5.8, 7.1], "In28": [4.2, 4.17, -1.23], "In29": [3.87, 2.98, 3.33], "O30": [9.85, 7.59, 10.16], "O31": [3.21, 2.49, 10.66], "O32": [10.76, 5.06, 7.33], "O33": [8.02, 0.63, 1.49], "O34": [9.54, 3.87, 1.92], "O35": [7.96, 1.67, 4.49], "O36": [6.08, 3.6, 10.45], "O37": [9.01, 0.54, 6.68], "O38": [3.69, 0.23, 8.37], "O39": [5.23, 7.38, 3.78], "O40": [9.3, 10.7, 9.89], "O41": [10.69, 9.85, 1.39], "O42": [1.63, 2.57, 7.81], "O43": [3.7, 7.79, 6.78], "O44": [4.45, 4.93, 2.85], "O45": [3.91, 9.66, 4.97], "O46": [2.21, 10.51, 0.02], "O47": [7.72, 8.63, 1.25], "O48": [5.56, 3.63, 4.93], "O49": [2.52, 4.99, 6.0], "O50": [9.61, 8.48, 7.1], "O51": [2.04, 9.99, 3.12], "O52": [8.32, 4.37, 5.25], "O53": [5.74, 2.71, 2.07], "O54": [2.07, 6.73, 3.03], "O55": [0.3, 5.04, -0.19], "O56": [-0.04, 4.95, 4.36], "O57": [3.71, 8.11, 9.82], "O58": [3.05, 5.4, 11.16], "O59": [10.59, 1.43, 3.07], "O60": [8.25, 6.23, 7.98], "O61": [0.65, 8.06, 4.85], "O62": [8.11, 5.48, 10.88], "O63": [6.79, 0.59, 8.94], "O64": [1.24, 7.59, 8.7], "O65": [5.65, 6.68, 0.85], "O66": [0.68, 2.01, 0.3], "O67": [3.73, 1.06, 2.41], "O68": [1.96, 3.17, 2.44], "O69": [5.79, 6.15, 5.9], "O70": [6.55, 8.85, 6.33], "O71": [7.79, 3.18, 7.49], "O72": [5.41, 5.67, 8.77], "O73": [10.7, 2.55, 5.58], "O74": [2.7, 5.26, 8.66], "O75": [1.02, 10.36, 8.58], "O76": [4.71, 2.93, 8.02], "O77": [8.9, 2.84, 10.13], "O78": [7.13, 5.43, 2.98], "O79": [0.73, 0.15, 5.84], "O80": [7.06, 8.27, 9.62], "O81": [9.15, 9.87, 4.26], "O82": [2.93, 2.13, 5.09], "O83": [6.08, 10.27, 3.39], "O84": [8.66, 7.05, 4.75], "O85": [10.09, 7.01, 2.05], "O86": [5.94, 1.32, 6.31], "O87": [4.17, 8.82, 1.79], "O88": [1.47, 7.77, 0.44], "O89": [5.23, 10.69, 0.02], "Zn90": [7.69, 8.19, 7.76], "Zn91": [10.29, 6.86, 8.16], "Zn92": [1.55, 6.1, 4.72], "Zn93": [0.2, 3.35, 3.21], "Zn94": [1.78, 3.77, 0.58], "Zn95": [10.51, 10.23, 7.29], "Zn96": [5.43, 7.18, 9.97], "Zn97": [4.33, 2.7, 6.2], "Zn98": [8.96, 9.74, 2.29], "Zn99": [1.98, 9.57, 5.04], "Zn100": [7.74, 6.07, 6.13], "Zn101": [6.83, 1.35, 2.84], "Zn102": [2.18, 1.23, 9.48], "Zn103": [4.72, 1.74, 0.7], "Zn104": [6.16, 8.3, 2.34], "Cu105": [-0.01, 6.71, 0.47]}}, "gap_in_hse06_ev": 2.78, "gap_in_r2scan_ev": 1.63, "levels": [{"charges": "+1/0", "above_valence_edge_in_hse06_ev": 1.35, "below_conduction_edge_in_hse06_ev": 1.44, "above_valence_edge_in_r2scan_ev": -0.34, "notes_on_hse06": ["Here a carrier lies mainly on the film's atoms beyond the defect's first neighbours at charge +1, in a trap that the film has anyway or that the defect made."]}, {"charges": "0/−1", "above_valence_edge_in_hse06_ev": 1.18, "below_conduction_edge_in_hse06_ev": 1.61, "above_valence_edge_in_r2scan_ev": 0.85}, {"charges": "−1/−2", "above_valence_edge_in_hse06_ev": 3.05, "below_conduction_edge_in_hse06_ev": -0.27, "above_valence_edge_in_r2scan_ev": 2.05, "notes_on_hse06": ["Here it lies above the conduction edge, so charge −2 is at best metastable."]}, {"charges": "+1/−1", "above_valence_edge_in_hse06_ev": 1.26, "below_conduction_edge_in_hse06_ev": 1.52, "above_valence_edge_in_r2scan_ev": 0.26, "notes_on_hse06": ["Here a carrier lies mainly on the film's atoms beyond the defect's first neighbours at charge +1, in a trap that the film has anyway or that the defect made."]}], "vertical_levels": [{"from_charge": "0", "to_charge": "−1", "above_valence_edge_in_hse06_ev": 2.46, "below_conduction_edge_in_hse06_ev": 0.32}, {"from_charge": "−1", "to_charge": "0", "above_valence_edge_in_hse06_ev": -0.03, "below_conduction_edge_in_hse06_ev": 2.81, "notes_on_hse06": ["Here it lies within the valence band."]}, {"from_charge": "−2", "to_charge": "−1", "above_valence_edge_in_hse06_ev": 1.32, "below_conduction_edge_in_hse06_ev": 1.47}], "u_by_charge_in_hse06_ev": {"−1": 1.87}, "states_in_hse06": [{"charge": "+1", "unpaired_electrons": 1, "carriers": "some trapped elsewhere in the film", "lowest_of_the_charges_tried_at_fermi_levels": "below 1.26 eV", "formation_energy_in_r2scan_ev": 3.99, "correction_included_in_hse06_ev": 0.32, "bonds_of_the_added_Cu": "O at 1.93, O at 1.94, O at 1.99, O at 2.04 Å", "new_bonds_between_anions": ["O53–O67 at 1.45 Å"], "atoms_with_most_spin": [{"atom": "Cu105", "spin": 0.71}], "trapped_pairs": [{"what": "two holes, in a new bond", "mainly_on": [{"atom": "O53", "from_the_added_atom_angstrom": 6.8, "bonds": "O at 1.46, Zn at 2.05, Zn at 2.07, In at 2.17 Å"}, {"atom": "O67", "from_the_added_atom_angstrom": 6.8, "bonds": "O at 1.46, Ga at 1.88, In at 2.45 Å"}]}], "other_minima": [{"uncorrected_energy_over_this_in_hse06_ev": 1.24, "unpaired_electrons": 1}, {"uncorrected_energy_over_this_in_hse06_ev": 1.25, "unpaired_electrons": 1}, {"uncorrected_energy_over_this_in_hse06_ev": 1.41, "unpaired_electrons": 1}, {"uncorrected_energy_over_this_in_hse06_ev": 1.57, "unpaired_electrons": 3}, {"uncorrected_energy_over_this_in_hse06_ev": 2.06, "unpaired_electrons": 3, "carriers": "on or beside the defect"}], "unpaired_electrons_tried_in_either_method": [1, 3], "starts": {"HSE06": 8, "r²SCAN": 21}, "largest_force_ev_per_angstrom": 0.05, "relaxed_positions_of_atoms_that_moved_over_0.15_angstrom": {"Ga3": [10.18, 3.77, 10.86], "Ga4": [4.16, -0.68, 3.4], "Ga6": [2.09, 6.48, 10.07], "Ga8": [8.19, 7.54, -0.22], "In16": [2.74, 8.94, 8.15], "In17": [6.45, 4.87, 12.08], "In22": [9.6, 1.12, 0.91], "In23": [7.51, 4.66, 8.93], "In24": [11.2, 9.2, 10.32], "In25": [1.11, 8.31, 2.58], "In26": [9.17, 5.76, 3.31], "In29": [3.64, 3.24, 3.54], "O30": [9.8, 7.68, 10.04], "O33": [7.62, 1.12, 1.19], "O34": [10.0, 4.6, 1.65], "O36": [5.88, 3.4, 10.82], "O40": [9.17, 10.8, 9.85], "O41": [10.64, 10.03, 1.32], "O43": [3.82, 7.71, 6.88], "O44": [4.61, 4.83, 2.72], "O45": [3.86, 9.49, 5.01], "O46": [2.13, 10.58, 0.13], "O47": [7.75, 8.77, 1.16], "O53": [4.94, 1.92, 2.41], "O54": [2.17, 6.62, 3.09], "O55": [0.66, 5.1, -0.43], "O59": [10.48, 1.56, 3.0], "O62": [7.94, 5.63, 10.8], "O65": [5.65, 6.87, 0.88], "O66": [0.27, 2.32, 0.36], "O67": [3.84, 0.99, 2.6], "O71": [7.55, 3.17, 7.46], "O72": [5.51, 5.56, 8.86], "O76": [4.59, 2.82, 8.04], "O77": [8.91, 3.24, 9.72], "O78": [7.24, 5.22, 2.97], "O83": [6.09, 10.1, 3.45], "O85": [10.09, 7.38, 2.29], "O88": [1.33, 7.68, 0.53], "Zn93": [0.13, 3.47, 3.04], "Zn94": [2.02, 3.85, 0.58], "Zn98": [9.19, 9.17, 2.38], "Zn101": [6.79, 1.11, 2.86], "Zn102": [2.24, 1.18, 9.31], "Zn103": [4.94, 1.86, 0.35], "Cu105": [-0.06, 6.3, 0.91]}}, {"charge": "0", "unpaired_electrons": 0, "carriers": "on or beside the defect", "formation_energy_in_r2scan_ev": 3.66, "bonds_of_the_added_Cu": "O at 1.79, O at 1.83, O at 1.84, O at 1.86 Å", "other_minima": [{"uncorrected_energy_over_this_in_hse06_ev": 0.27, "unpaired_electrons": 2}, {"uncorrected_energy_over_this_in_hse06_ev": 1.3, "unpaired_electrons": 0, "carriers": "some trapped elsewhere in the film"}, {"uncorrected_energy_over_this_in_hse06_ev": 1.8, "unpaired_electrons": 2, "carriers": "some away from the defect"}], "unpaired_electrons_tried_in_either_method": [0, 2], "starts": {"HSE06": 8, "r²SCAN": 16}, "largest_force_ev_per_angstrom": 0.011, "relaxed_positions_of_atoms_that_moved_over_0.15_angstrom": {"Ga3": [9.65, 4.34, 10.81], "Ga6": [2.11, 6.5, 10.05], "In22": [9.79, 1.33, 0.58], "In24": [11.18, 9.18, 10.3], "In26": [9.11, 5.76, 3.38], "O30": [9.77, 7.68, 9.97], "O34": [10.08, 4.67, 1.7], "O40": [9.21, 10.69, 9.75], "O41": [10.68, 9.98, 1.3], "O46": [2.18, 10.38, 0.09], "O55": [0.53, 5.11, -0.34], "O57": [3.61, 8.03, 9.94], "O59": [10.56, 1.61, 3.02], "O77": [9.04, 2.8, 10.17], "O84": [8.59, 7.19, 4.77], "O85": [10.15, 7.22, 2.24], "O88": [1.23, 7.52, 0.57], "Zn93": [0.3, 3.46, 3.27], "Cu105": [0.12, 6.17, 1.11]}}, {"charge": "−1", "unpaired_electrons": 1, "carriers": "on or beside the defect", "lowest_of_the_charges_tried_at_fermi_levels": "above 1.26 eV", "formation_energy_in_r2scan_ev": 4.51, "correction_included_in_hse06_ev": 0.11, "bonds_of_the_added_Cu": "O at 1.92, O at 1.93, O at 2.11, O at 2.14, O at 2.16 Å", "atoms_with_most_spin": [{"atom": "Cu105", "spin": 0.71}], "unpaired_electrons_tried_in_either_method": [1], "starts": {"HSE06": 2, "r²SCAN": 12}, "largest_force_ev_per_angstrom": 0.022, "relaxed_positions_of_atoms_that_moved_over_0.15_angstrom": {"Ga3": [10.09, 3.92, 10.82], "Ga5": [3.77, 9.74, 0.26], "Ga6": [1.84, 6.36, 10.07], "In16": [2.76, 8.99, 8.19], "In20": [1.69, 0.9, 2.14], "In22": [9.86, 1.17, 0.78], "In24": [11.3, 9.17, 10.33], "In26": [9.13, 5.8, 3.31], "O30": [9.75, 7.71, 10.17], "O34": [10.04, 4.65, 1.65], "O36": [5.96, 3.51, 10.5], "O40": [9.26, 10.84, 9.77], "O41": [10.68, 10.0, 1.28], "O46": [2.17, 10.65, 0.16], "O55": [0.23, 5.43, -0.75], "O57": [3.7, 8.28, 9.93], "O58": [2.92, 5.25, 11.2], "O59": [10.61, 1.58, 2.96], "O62": [7.89, 5.57, 10.9], "O65": [5.49, 6.68, 0.84], "O66": [0.35, 2.57, 0.19], "O68": [2.03, 3.04, 2.44], "O71": [7.6, 3.22, 7.44], "O77": [8.8, 3.16, 9.84], "O85": [9.95, 7.45, 2.27], "Zn91": [10.23, 6.79, 8.32], "Zn93": [0.24, 3.52, 3.01], "Zn94": [2.03, 3.64, 0.63], "Zn98": [9.03, 9.4, 2.27], "Zn102": [2.29, 1.19, 9.31], "Zn103": [5.0, 1.92, 0.51], "Cu105": [-0.38, 6.49, 0.75]}}, {"charge": "−2", "unpaired_electrons": 0, "carriers": "on or beside the defect", "formation_energy_in_r2scan_ev": 6.57, "correction_included_in_hse06_ev": 0.47, "bonds_of_the_added_Cu": "O at 1.86, O at 1.92, O at 2.17, Ga at 2.34 Å", "other_minima": [{"uncorrected_energy_over_this_in_hse06_ev": 0.06, "unpaired_electrons": 0}, {"uncorrected_energy_over_this_in_hse06_ev": 0.84, "unpaired_electrons": 2, "carriers": "some away from the defect"}], "unpaired_electrons_tried_in_either_method": [0, 2], "starts": {"HSE06": 4, "r²SCAN": 14}, "largest_force_ev_per_angstrom": 0.038, "relaxed_positions_of_atoms_that_moved_over_0.15_angstrom": {"Ga3": [9.65, 4.48, 10.99], "Ga6": [1.98, 6.34, 10.08], "Ga8": [8.36, 7.56, -0.09], "In15": [8.46, 1.58, 8.44], "In16": [2.77, 8.98, 8.19], "In22": [9.62, 1.75, 0.56], "In24": [11.39, 9.16, 10.4], "O30": [9.88, 7.76, 10.0], "O34": [9.59, 3.83, 1.74], "O40": [9.17, 10.93, 9.8], "O55": [0.55, 5.06, -0.4], "O57": [3.85, 8.18, 9.82], "O58": [3.13, 5.27, 11.18], "O75": [1.02, 10.22, 8.67], "O77": [9.0, 3.12, 9.93], "O85": [9.99, 7.22, 2.22], "O88": [1.69, 7.71, 0.54], "Cu105": [0.05, 6.34, 0.94]}}]}